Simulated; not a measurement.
{"formula": "FeTe2", "space_group": "Pnnm", "property": "the gap and the moments in a hybrid functional", "method": {"name": "a hybrid functional, starting from the crystal as relaxed in r²SCAN", "program": "dft", "settings": {"hybrid": "r2SCANh"}, "run_in": "r²SCANh", "as_run": ["The DFT code calculated the crystal as relaxed in r²SCAN, with no atom moved, in r²SCANh, which has 10% exact exchange at every range, with the rest of exchange and correlation from r²SCAN."], "in_general": "Bands and any moments are made self-consistent in the hybrid from the ground state's magnetic order, with atoms held and without spin–orbit coupling. The less a crystal screens, the more exact exchange it needs. In our tests against 125 nonmagnetic solids' measured gaps, HSE06 was mostly nearer where PBE0 gave under 5 eV, which averaged 0.5 too wide. PBE0 was nearer above. Beyond 6.5 eV both fell short. The DFT code gives the levels and the moments, and our own scripts find the band edges among them.", "caveats": ["If this gap lies between the filled and the empty d levels of Fe, a hybrid may overstate it, since in pyrite HSE06 sets such levels over 1 eV farther apart than GW does (Zhang and Jiang, 2021, Front. Chem. 9, 747972).", "Spin–orbit coupling, which is left out, may narrow this gap. In our tests on 257 tellurides, pooled over methods from PBE and r²SCAN to hybrids and G₀W₀, it took 0.2 eV off the gap in the median, and up to 0.6."]}, "notes": ["The DFT code calculated the crystal as relaxed in r²SCAN, with no atom moved, in r²SCANh, which has 10% exact exchange at every range, with the rest of exchange and correlation from r²SCAN."], "values": {"band_gap_by_r²SCANh_in_eV": 1.15}, "structure": {"cell": {"a": 5.246, "b": 6.246, "c": 3.88}, "sites": [["Fe", "2a", 0, 0, 0], ["Te", "4g", 0.2241, 0.363, 0]], "relaxed_in": "r²SCAN", "starting_structure": "a calculated one from the Materials Project"}, "notes_on_the_results": {"notes": ["Band gap (r²SCANh): 1.15 eV, indirect, from a point near k = (0.29, 0, 0) to the zone-boundary point k = (0, 0.5, 0.5). The least direct gap is 1.45 eV, at a point near k = (0.2, 0, 0). If this gap lies between the filled and the empty d levels of Fe, a hybrid may overstate it, since in pyrite HSE06 sets such levels over 1 eV farther apart than GW does (Zhang and Jiang, 2021, Front. Chem. 9, 747972). Spin–orbit coupling, which is left out, may narrow this gap. In our tests on 257 tellurides, pooled over methods from PBE and r²SCAN to hybrids and G₀W₀, it took 0.2 eV off the gap in the median, and up to 0.6. r²SCAN's own gap is 0.43 eV, and its least direct gap is 0.90 eV. Here k is in the reciprocal axes of the conventional cell."]}, "run_times": {"this_calculation": ["r²SCANh single point (6 atoms, 175 k-points): 15 s on 16 vCPUs (Intel Xeon).", "r²SCANh single point with band energies (6 atoms, 175 k-points, bands at 12 k-points): 26 s on 16 vCPUs (AMD EPYC).", "Together these used 11 vCPU-minutes."]}}